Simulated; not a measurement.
{"formula": "Y2MgAu3Al4", "space_group": "P-4m2", "property": "Bader charges", "method": {"name": "r²SCAN, with Bader's analysis of the density", "program": "our DFT code", "known_error": "In our tests on over 100 crystals, our DFT code's and VASP's mean charges of an element differed by 0.01 e in the median, and by about 0.3 e at most, in perchlorates, where our DFT code's match a calculation with all the electrons."}, "notes": ["Sites are numbered by element in the order of the structure's list, and are given only where an element's atoms differ by 0.05 e or more.", "A Bader charge is not an oxidation state: in a salt it's usually smaller, and in an alloy it also counts how the atoms share the space.", "Our own script averages the atoms' charges, and gives any maximum of the density on a bond between two like atoms of a non-metal or metalloid to those atoms.", "Electrons between the atoms, as in an electride, count as an atom's unless the density has a maximum there.", "The values leave out spin–orbit coupling."], "values": {"mean_charges_e": {"Y": 1.72, "Mg": 1.51, "Au": -3.07, "Al": 1.07}, "charges_of_unlike_sites_e": {"Au1": -2.65, "Au2": -3.29, "Al1": 1.73, "Al2": 1.73, "Al3": 0.4}, "mean_basin_volumes_Å3": {"Y": 16.8, "Mg": 6.3, "Au": 35.8, "Al": 12.7}}, "structure": {"cell": {"a": 4.213, "c": 11.155}, "sites": [["Y", "2g", 0, 0.5, 0.2562], ["Mg", "1a", 0, 0, 0], ["Au", "1b", 0.5, 0.5, 0], ["Au", "2g", 0, 0.5, 0.632], ["Al", "1c", 0.5, 0.5, 0.5], ["Al", "1d", 0, 0, 0.5], ["Al", "2g", 0, 0.5, 0.8525]], "relaxed_in": "r²SCAN", "starting_structure": "a calculated one from the Alexandria database"}, "ground_state": {"method": "r²SCAN", "program": "our DFT code", "energy_above_hull_meV_per_atom": 46, "magnetic_order": "none"}, "run_times": {"this_property": ["Our DFT code, r²SCAN single point with Bader charges (10 atoms, 432 k-points): 17 s on 4 vCPUs (AMD EPYC)."]}}